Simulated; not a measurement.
{"step": "Si• + NH₃ → Si–NH₂ + H", "site": "a dangling bond on Si, backed by three Si (a model of the Pb1 centre)", "place": "1.0 Å into the Si from interface 2, Si(001) under Si₄O₅N₂", "stack": "Si₄O₅N₂ on Si(001)", "series": ["a molecule that passivates one dangling bond and frees an H atom (at H122, a dangling bond on Si, backed by three Si (a model of the Pb1 centre)) in a stack of Si₄O₅N₂ on Si(001), by the molecule", "the step X• + NH₃ → X–NH₂ + H (X is the site's own atom), at the dangling bonds in a stack of Si₄O₅N₂ on Si(001)"], "model": "The clean cell has 236 atoms and is 11.5 × 11.5 Å in the plane. It repeats 18 Å of Si and 11 Å of amorphous Si₄O₅N₂, with no vacuum. In the plane the Si has r²SCAN's lattice constant (a = 5.444 Å). The film is one small, fully bonded network of about 2.4 g/cm³, which stands in for the glass. The channel's atoms with one, two and three bonds to O or N number 4, 4 and 1 at interface 1, and 4, 5 and 3 at interface 2. The cell is one of 48 networks that were annealed by switching bonds under a model of springs, with six H atoms on chosen sorts of site. The learned potential PET-MAD relaxed the lowest, and r²SCAN chose among eight for a low energy, a clean gap, a small field in the channel and a usual density. The cell was aged until 47 anneals and pushes with PET-MAD proposed nothing that r²SCAN put 0.01 eV lower. r²SCAN then relaxed its atoms and its period. A real interface has many local structures, and this is only one.", "method": "Plane-wave PAW DFT in our DFT code, with waves that fade out about a cutoff of 510 eV and end at 561, the one k-point (¼, ¼, ¼) and 0.01 eV of Gaussian smearing. A model of springs sketched routes for this step, with its possible partners and the sides from which they meet. PET-MAD and another learned potential followed those, and proposed 6 routes. The meta-GGA r²SCAN took a single point at each one's top, and relaxed the ends of each, with all atoms free in a fixed lattice. It ran a climbing-image nudged elastic band of five inner images on 2 of them, and the one with about the lowest top is given, with a preference for the named bonds and for low ends. The values in the screened hybrid HSE06, the double range-separated hybrid HISS, the long-range corrected hybrid LC-ωPBE, r²SCAN+rVV10 and the GGA RPBE are single points on r²SCAN's structures. The periodic images of each stage's fitted dipole are removed by this study's own model of layered dielectrics. Every functional's start, top and end were solved with a search for lower electronic states. This is one step at one site of one model, and another mechanism can be lower. The energies have no vibrations, tunnelling or temperature.", "known_errors": "Against 10 measured activation energies of H₂'s reaction with dangling bonds and of the H's loss, with zero-point terms, HSE06 was 0.35 eV off on average (16% of their size). That missed our marks, but beat predicting no change between like cases. The others' mean misses were: HISS 0.36 eV (17%), r²SCAN 0.39 eV (18%). At the Si and Ge of a channel, its barriers counted from H₂ in the gas were on average 0.33 eV too low (21%), and its energies to free an H atom 0.48 eV too high (18%). Some of the measured barriers count from H₂ dissolved in the oxide, which could move that first error by 0.1 eV (6%) either way. Those are all in Si, SiGe, SiC or SiO₂, and no other material's, passivant's or step's energy was checked. In 162 cases drawn at random, a wider search from another seed found a top over 0.1 eV lower in r²SCAN for 11, by up to 1.05 eV (65% of its barrier). In 124 cases, VASP's r²SCAN barrier on the same structures differed by 0.01 eV on average (0.9%). A site alone was relaxed once from the clean stack's structure, with no search for lower forms. ", "notes": ["In r²SCAN the step between the relaxed ends differs from its name, as Si2–N237 is bonded at both ends.", "In r²SCAN the H that is given off ends bonded to Si5, and not as a free atom.", "In r²SCAN the path passes a well of at least 0.43 eV, so it is more than one step, and only one of its tops was climbed.", "The hybrids' values are single points on r²SCAN's path.", "In HSE06, HISS, LC-ωPBE, r²SCAN, r²SCAN+rVV10 and RPBE the start has an electron in the stack's own bands, or on atoms further from the site. Its energy then may depend on this thin cell, so no barrier or reaction energy uses it.", "In HSE06, HISS, LC-ωPBE, r²SCAN, r²SCAN+rVV10 and RPBE the top has an electron in the stack's own bands, or on atoms further from the site. Its energy then may depend on this thin cell, so no barrier or reaction energy uses it."], "conventions": "The reaction energy is the end's less the start's. Each is this route's own local minimum, with the reactants or the products side by side, and their lowest form can lie well under it. Atoms keep their numbers in the clean stack, but for added ones and the site's own H, which follow those, and z runs across the layers. Each near atom is given in one periodic image, so a bond may cross the cell's edge. An IAO charge is an atom's charge in our DFT code's intrinsic atomic orbitals.", "bonds_in_r²SCAN": {"broken": ["Si5–Si12", "N237–H240"], "formed": ["Si5–H240"]}, "eV over the neutral dangling bond alone and NH₃ in the gas": {"end": {"HSE06": 0.72, "HISS": 0.64, "LC-ωPBE": 0.69, "r²SCAN": 0.49, "r²SCAN+rVV10": 0.25, "RPBE": 1.33}}, "paths": {"r²SCAN": {"distance_along_it_angstrom": [0.0, 1.66, 3.26, 4.83, 6.12, 7.44, 9.06], "uncorrected_energy_eV": [0.0, 1.76, 1.3, 1.7, 1.73, 1.46, 0.64], "lengths_angstrom": {"Si2–N237": [1.86, 1.76, 1.72, 1.71, 1.73, 1.72, 1.7], "Si5–Si12": [2.37, 2.36, 2.37, 2.36, 2.38, 2.42, 3.06], "Si5–H240": [3.37, 3.47, 3.58, 3.58, 2.81, 2.03, 1.49], "N237–H240": [1.02, 1.58, 2.69, 2.21, 2.38, 3.02, 3.24]}}}, "hydrogen's_vibrations_in_r²SCAN": {"moving_atoms_with_all_others_held": ["H240"], "harmonic_modes_per_cm": {"start": [1105, 1234, 3260], "top": ["691i", 948, 1461], "end": [795, 898, 2151]}, "zero_point_energy_to_add_eV": {"barrier": {"H": -0.198, "D": -0.14}, "reverse_barrier": {"H": -0.089, "D": -0.063}, "reaction_energy": {"H": -0.109, "D": -0.077}}}, "electrons_in_HSE06": {"gap of Si, eV": 1.13, "start": {"iao_charges": {"N237": -0.67, "H238": 0.34, "H239": 0.32, "H240": 0.33, "Si2": 0.25}, "hirshfeld_spins": {"Si27": 0.02, "Si34": 0.02, "Si1": 0.02, "Si18": 0.02}}, "top": {"iao_charges": {"N237": -0.83, "H238": 0.31, "H239": 0.31, "H240": 0.1, "Si2": 0.33}, "hirshfeld_spins": {"Si27": 0.02, "Si44": 0.02, "Si20": 0.02, "Si34": 0.02}}, "end": {"iao_charges": {"N237": -0.9, "H238": 0.3, "H239": 0.29, "H240": -0.18, "Si2": 0.38}, "hirshfeld_spins": {"Si12": 0.35, "Si5": 0.08, "Si24": 0.07, "Si15": 0.06}, "localised orbitals over the valence edge of Si": [{"eV": 0.32, "spin": "up", "filling": 1.0, "largest_shares": {"Si12": 0.28, "Si24": 0.07, "Si15": 0.06, "Si6": 0.06}}]}}, "ends_in_r²SCAN": {"start": [{"atom": "N237", "bonds_angstrom": {"H238": 1.017, "H240": 1.024, "H239": 1.028, "Si2": 1.862}, "bond_angles_degrees": [103.7, 107.8, 108.2, 108.7, 111.6, 116.3]}, {"atom": "H238", "bonds_angstrom": {"N237": 1.017}}, {"atom": "H239", "bonds_angstrom": {"N237": 1.028}}, {"atom": "H240", "bonds_angstrom": {"N237": 1.024}}, {"atom": "Si2", "bonds_angstrom": {"N237": 1.862, "Si10": 2.316, "Si3": 2.338, "Si11": 2.344}, "bond_angles_degrees": [93.6, 96.5, 106.2, 114.4, 119.2, 125.2]}], "end": [{"atom": "N237", "bonds_angstrom": {"H239": 1.004, "H238": 1.005, "Si2": 1.704}, "bond_angles_degrees": [110.8, 118.9, 121.5]}, {"atom": "H238", "bonds_angstrom": {"N237": 1.005}}, {"atom": "H239", "bonds_angstrom": {"N237": 1.004}}, {"atom": "H240", "bonds_angstrom": {"Si5": 1.487}}, {"atom": "Si2", "bonds_angstrom": {"N237": 1.704, "Si10": 2.305, "Si3": 2.356, "Si11": 2.383}, "bond_angles_degrees": [93.8, 99.7, 106.4, 110.3, 117.9, 126.9]}]}, "near_atoms_in_r²SCAN_angstrom": {"start": {"H240": [0.46, -0.31, -1.4], "N237": [-0.11, -1.14, -1.23], "Si10": [-0.05, -0.13, 1.65], "Si4": [-0.06, 1.72, 0.25], "H238": [-1.08, -0.85, -1.17], "Si2": [0.48, -1.96, 0.34], "O230": [1.36, 1.57, -0.62], "O219": [-1.48, 1.61, -0.62], "H239": [0.0, -1.69, -2.1], "Si3": [2.73, -2.1, -0.26], "Si5": [3.03, 1.58, -0.32], "O232": [2.88, -1.26, -1.63], "O195": [1.57, 0.21, -3.23], "O233": [-2.55, -2.34, -0.88], "Si12": [3.69, 0.03, 1.34], "O214": [-2.08, -1.28, -3.21], "Si184": [3.06, -0.05, -2.68], "O120": [3.81, -1.53, 0.8], "O208": [0.44, -2.09, -3.69], "Si11": [-0.14, -4.1, 1.05], "Si172": [-2.52, -2.68, -2.48], "N137": [3.69, 1.38, -1.95], "Si166": [0.83, -0.65, -4.38], "N138": [-0.51, 0.33, -4.74], "O121": [3.24, -3.62, -0.35], "N133": [-1.36, -3.89, -2.85], "Si23": [1.74, -4.06, 2.54], "Si159": [-0.04, -3.64, -3.94]}, "top, those over 0.1 Å from the start": {"H240": [0.0, 0.0, 0.0], "N237": [-0.16, -1.14, -1.08], "Si10": [-0.03, -0.3, 1.67], "Si4": [-0.05, 1.73, 0.14], "H238": [-1.16, -1.02, -1.14], "Si2": [0.44, -2.11, 0.26], "O230": [1.41, 1.7, -0.63], "H239": [0.22, -1.27, -2.0], "Si11": [-0.15, -4.21, 1.07]}, "end, those over 0.1 Å from the start": {"H240": [2.48, 0.46, 0.0], "Si10": [0.02, -0.04, 1.52], "Si4": [-0.17, 1.83, 0.09], "H238": [-0.97, -0.72, -1.23], "Si2": [0.5, -1.88, 0.21], "O230": [1.06, 2.09, -0.99], "O219": [-1.65, 1.67, -0.62], "H239": [0.16, -1.53, -2.13], "Si3": [2.8, -1.97, -0.26], "Si5": [2.65, 1.79, -0.65], "O232": [2.94, -1.34, -1.74], "Si12": [3.83, 0.12, 1.63], "O120": [3.92, -1.21, 0.66], "N137": [3.59, 1.41, -2.07], "O121": [3.39, -3.48, -0.22]}}, "other_routes_in_r²SCAN": ["Its top lies 0.00 eV over the given one's, and in it Si2–N237 doesn't change as named."], "run_times": ["r²SCAN relaxation in our DFT code (236 atoms): 60 s on 16 vCPUs (AMD EPYC).", "r²SCAN single point with a search for lower states in our DFT code, 2 runs (235 to 236 atoms): 93 to 136 s each on 16 vCPUs (AMD EPYC).", "sketches of the reaction's routes from a model of springs: 5 s on 2 vCPUs (Intel Xeon).", "searches for saddles and their ends with a learned potential, and not DFT (239 atoms): 87 s on one shared H100.", "r²SCAN single point in our DFT code, 6 runs (239 atoms): 107 to 269 s each on 16 vCPUs (AMD EPYC 9755, Intel Xeon, Intel Xeon 6975P-C).", "r²SCAN relaxation of a reaction's end in our DFT code, 9 runs (235 to 239 atoms): 206 to 1,010 s each on 16 vCPUs (AMD EPYC, AMD EPYC 9755, Intel Xeon).", "search of the reaction's routes with the learned potential PET-MAD (239 atoms): 794 s on 16 vCPUs (AMD EPYC).", "r²SCAN relaxation of a reaction's end in our DFT code, 4 runs (239 atoms): 19 to 41 s each on one H100.", "r²SCAN elastic band in our DFT code, 2 runs (239 atoms): 79 to 127 s each on one H100.", "r²SCAN single point with a search for lower states in our DFT code, 3 runs (239 atoms): 13 to 21 s each on one H100.", "HSE06 single point with a search for lower states in our DFT code, 4 runs (235 to 239 atoms): 29 to 47 s each on one H100.", "HSE06 single point with a search for lower states in our DFT code (236 atoms): 26 s on one H200.", "HISS single point with a search for lower states in our DFT code, 4 runs (235 to 239 atoms): 44 to 52 s each on one H100.", "HISS single point with a search for lower states in our DFT code (236 atoms): 46 s on one H200.", "RPBE single point with a search for lower states in our DFT code, 3 runs (239 atoms): 11 to 18 s each on one H100.", "RPBE single point with a search for lower states in our DFT code, 2 runs (235 to 236 atoms): 75 to 103 s each on 16 vCPUs (AMD EPYC).", "r²SCAN+rVV10 single point with a search for lower states in our DFT code, 3 runs (239 atoms): 14 to 19 s each on one H100.", "r²SCAN+rVV10 single point with a search for lower states in our DFT code, 2 runs (235 to 236 atoms): 159 to 316 s each on 16 vCPUs (Intel Xeon).", "LC-ωPBE single point with a search for lower states in our DFT code, 5 runs (235 to 239 atoms): 59 to 97 s each on one H100.", "r²SCAN displacements of hydrogen in our DFT code, 3 runs (239 atoms): 560 to 627 s each on 16 vCPUs (AMD EPYC 9755, Intel Xeon)."]}